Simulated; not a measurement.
{"material": "amorphous Ga₀.₈Ti₀.₂O₁.₆ on GaN", "family": "amorphous insulators on GaN and silicon carbide", "design": {"channel": "GaN", "host": "Ga", "guest": "Ti", "share": 0.2, "nitrogen": 0}, "what": "one periodic stack of amorphous Ga₀.₈Ti₀.₂O₁.₆ and GaN(0001), with two interfaces", "formula": "Ga160Ti10H18N120O89", "method": "Quenched from the melt with the learned potential PET-MAD, and partly relaxed in r²SCAN with the channel's inner planes held. The barriers use this stack's line-up, HSE06 edges for the channel, and dielectric-dependent PBE0 edges for the vibrating glass. The channel is two mirrored halves, whose backs are capped with hydrogen and face each other across a gap.", "check_against_measurements": {"summary": "Barriers for holes were compared with 18 photoemission values from three groups, mostly of simple oxides on GaN. A change of insulator within one group's values was 0.63 eV off, against 1.03 eV for predicting no change, but among the metal oxides alone it was hardly better than predicting no change. Barriers for electrons failed the same check (1.6 eV off, no better than no change), and oxynitrides, the interface's own dipole and the other properties are unchecked.", "properties": {"barrier for holes": {"bar": "missed, with an error in a change of 0.63 eV, where 0.5 was allowed and predicting no change gives 1.03", "least_change_taken_as_resolved": "0.65 eV"}}, "failed": {"barrier for electrons": "an error in a change of 1.63 eV, against a bar of 0.50 and 1.60 for predicting no change"}}, "known_limit": "Against 12 measured cases on GaN and SiC, ten of this method's conduction edges were within about 0.8 eV, as often high as low. MgO's was about 3 eV too low, and that of an oxide of Al and Ti 1.5 eV too high. So a change in the barrier for electrons between insulators was no better than predicting none.", "caveats": ["By our own rule, a cell is partly crystallised if its cations' strongest Bragg peak is over half a perfect crystal's. Glassy ones have 0.15 to 0.4 of it, and some lie between.", "The hybrid's gaps of these glasses can miss those of real films by about 2 eV either way. Silica's is 9.9 eV against a measured 8.9 (Afanas'ev and Stesmans, 2000), and MgO's barriers on GaN are 2.3 eV for holes and 0.1 for electrons, against a measured 1.2 and 2.8 (Supardan and colleagues, 2019)."], "against_photoemission": "This very pair wasn't compared. In the check's Ga₂O₃ on GaN, the insulator's conduction edge over the channel's valence edge is 0.38 eV below one group's measured value, and the barrier for holes is within 0.1 eV of one group's measured value. This design may miss by another amount.", "quench_ps": 13.8, "partly_crystallised": false, "strongest_bragg_peak_of_the_cations": 0.159, "barriers_ev": {"electrons": 0.367, "holes": 1.486}, "r2scan_gap_at_one_k_point_ev": 2.236, "largest_force_left_ev_angstrom": 0.081, "structure_from_learned_potential": {"lattice_angstrom": [[9.567, 5.524, 0.0], [-9.567, 5.524, 0.0], [0.0, 0.0, 48.671]], "sites_fractional": [["Ga", 0.9992, 0.5003, 0.5757], ["Ga", 0.166, 0.8311, 0.5771], ["Ga", 0.9987, 0.9965, 0.5758], ["Ga", 0.1669, 0.3342, 0.5761], ["Ga", 0.336, 0.6636, 0.5776], ["Ga", 0.3296, 0.1607, 0.5791], ["Ga", 0.4972, 0.4937, 0.5754], ["Ga", 0.6653, 0.826, 0.5734], ["Ga", 0.4949, 0.9891, 0.5764], ["Ga", 0.6561, 0.32, 0.5784], ["Ga", 0.8331, 0.6591, 0.5761], ["Ga", 0.8286, 0.1646, 0.5748], ["N", 0.1691, 0.6656, 0.5639], ["N", 0.3317, 0.9964, 0.5639], ["N", 0.165, 0.1652, 0.5642], ["N", 0.3323, 0.4983, 0.5626], ["N", 0.4986, 0.8267, 0.5623], ["N", 0.4948, 0.3246, 0.5634], ["N", 0.667, 0.6583, 0.5624], ["N", 0.8326, 0.9984, 0.5631], ["N", 0.6596, 0.1587, 0.5629], ["N", 0.8259, 0.4892, 0.5641], ["N", 0.9983, 0.8287, 0.5627], ["N", 0.9982, 0.3319, 0.563], ["Ga", 0.1678, 0.6671, 0.5236], ["Ga", 0.3332, 0.0001, 0.5238], ["Ga", 0.1674, 0.1669, 0.5237], ["Ga", 0.3333, 0.5003, 0.5231], ["Ga", 0.4991, 0.8325, 0.5228], ["Ga", 0.4993, 0.3314, 0.5236], ["Ga", 0.6667, 0.6647, 0.5227], ["Ga", 0.8338, 0.0003, 0.5229], ["Ga", 0.6652, 0.166, 0.5232], ["Ga", 0.8315, 0.4979, 0.5236], ["Ga", 0.0, 0.8326, 0.5231], ["Ga", 0.0002, 0.3335, 0.5231], ["N", 0.0, 0.5, 0.51], ["N", 0.1667, 0.8333, 0.51], ["N", 0.0, 0.0, 0.51], ["N", 0.1667, 0.3333, 0.51], ["N", 0.3333, 0.6667, 0.51], ["N", 0.3333, 0.1667, 0.51], ["N", 0.5, 0.5, 0.51], ["N", 0.6667, 0.8333, 0.51], ["N", 0.5, 0.0, 0.51], ["N", 0.6667, 0.3333, 0.51], ["N", 0.8333, 0.6667, 0.51], ["N", 0.8333, 0.1667, 0.51], ["Ga", 0.0, 0.5, 0.4698], ["Ga", 0.1667, 0.8333, 0.4698], ["Ga", 0.0, 0.0, 0.4698], ["Ga", 0.1667, 0.3333, 0.4698], ["Ga", 0.3333, 0.6667, 0.4698], ["Ga", 0.3333, 0.1667, 0.4698], ["Ga", 0.5, 0.5, 0.4698], ["Ga", 0.6667, 0.8333, 0.4698], ["Ga", 0.5, 0.0, 0.4698], ["Ga", 0.6667, 0.3333, 0.4698], ["Ga", 0.8333, 0.6667, 0.4698], ["Ga", 0.8333, 0.1667, 0.4698], ["N", 0.1667, 0.6667, 0.4566], ["N", 0.3333, 1.0, 0.4566], ["N", 0.1667, 0.1667, 0.4566], ["N", 0.3333, 0.5, 0.4566], ["N", 0.5, 0.8333, 0.4566], ["N", 0.5, 0.3333, 0.4566], ["N", 0.6667, 0.6667, 0.4566], ["N", 0.8333, 1.0, 0.4566], ["N", 0.6667, 0.1667, 0.4566], ["N", 0.8333, 0.5, 0.4566], ["N", 0.0, 0.8333, 0.4566], ["N", 1.0, 0.3333, 0.4566], ["Ga", 0.1667, 0.6667, 0.4164], ["Ga", 0.3333, 1.0, 0.4164], ["Ga", 0.1667, 0.1667, 0.4164], ["Ga", 0.3333, 0.5, 0.4164], ["Ga", 0.5, 0.8333, 0.4164], ["Ga", 0.5, 0.3333, 0.4164], ["Ga", 0.6667, 0.6667, 0.4164], ["Ga", 0.8333, 1.0, 0.4164], ["Ga", 0.6667, 0.1667, 0.4164], ["Ga", 0.8333, 0.5, 0.4164], ["Ga", 0.0, 0.8333, 0.4164], ["Ga", 1.0, 0.3333, 0.4164], ["N", 0.0, 0.5, 0.4032], ["N", 0.1667, 0.8333, 0.4032], ["N", 0.0, 0.0, 0.4032], ["N", 0.1667, 0.3333, 0.4032], ["N", 0.3333, 0.6667, 0.4032], ["N", 0.3333, 0.1667, 0.4032], ["N", 0.5, 0.5, 0.4032], ["N", 0.6667, 0.8333, 0.4032], ["N", 0.5, 0.0, 0.4032], ["N", 0.6667, 0.3333, 0.4032], ["N", 0.8333, 0.6667, 0.4032], ["N", 0.8333, 0.1667, 0.4032], ["Ga", 0.0, 0.5, 0.363], ["Ga", 0.1667, 0.8333, 0.363], ["Ga", 0.0, 0.0, 0.363], ["Ga", 0.1667, 0.3333, 0.363], ["Ga", 0.3333, 0.6667, 0.363], ["Ga", 0.3333, 0.1667, 0.363], ["Ga", 0.5, 0.5, 0.363], ["Ga", 0.6667, 0.8333, 0.363], ["Ga", 0.5, 0.0, 0.363], ["Ga", 0.6667, 0.3333, 0.363], ["Ga", 0.8333, 0.6667, 0.363], ["Ga", 0.8333, 0.1667, 0.363], ["N", 0.1667, 0.6667, 0.3499], ["N", 0.3333, 1.0, 0.3499], ["N", 0.1667, 0.1667, 0.3499], ["N", 0.3333, 0.5, 0.3499], ["N", 0.5, 0.8333, 0.3499], ["N", 0.5, 0.3333, 0.3499], ["N", 0.6667, 0.6667, 0.3499], ["N", 0.8333, 1.0, 0.3499], ["N", 0.6667, 0.1667, 0.3499], ["N", 0.8333, 0.5, 0.3499], ["N", 0.0, 0.8333, 0.3499], ["N", 1.0, 0.3333, 0.3499], ["H", 0.3333, 1.0, 0.3289], ["H", 0.1667, 0.1667, 0.3289], ["H", 0.3333, 0.5, 0.3289], ["H", 0.5, 0.8333, 0.3289], ["H", 0.6667, 0.6667, 0.3289], ["H", 0.6667, 0.1667, 0.3289], ["H", 0.8333, 0.5, 0.3289], ["H", 0.0, 0.8333, 0.3289], ["H", 1.0, 0.3333, 0.3289], ["Ga", 0.9996, 0.499, 0.0019], ["Ga", 0.1734, 0.8309, 0.998], ["Ga", 0.0027, 0.0001, 0.9998], ["Ga", 0.1696, 0.3288, 0.0011], ["Ga", 0.3329, 0.6624, 0.0018], ["Ga", 0.3331, 0.1643, 0.001], ["Ga", 0.5033, 0.502, 0.0002], ["Ga", 0.672, 0.8302, 0.9991], ["Ga", 0.5042, 0.9995, 0.001], ["Ga", 0.6702, 0.3285, 0.001], ["Ga", 0.8305, 0.6599, 0.9997], ["Ga", 0.8312, 0.1597, 1.0], ["N", 0.1678, 0.6657, 0.0141], ["N", 0.335, 0.9975, 0.0135], ["N", 0.1671, 0.163, 0.0144], ["N", 0.3347, 0.4963, 0.0143], ["N", 0.5035, 0.83, 0.0122], ["N", 0.5027, 0.333, 0.0121], ["N", 0.669, 0.6654, 0.0139], ["N", 0.8352, 0.9964, 0.0136], ["N", 0.6695, 0.1638, 0.0146], ["N", 0.8327, 0.4975, 0.0145], ["N", 0.0024, 0.8296, 0.0106], ["N", 0.0004, 0.3294, 0.012], ["Ga", 0.1669, 0.6674, 0.0536], ["Ga", 0.3331, 0.9992, 0.0532], ["Ga", 0.1665, 0.1659, 0.0538], ["Ga", 0.3337, 0.4994, 0.0537], ["Ga", 0.5012, 0.8331, 0.053], ["Ga", 0.5005, 0.3336, 0.0529], ["Ga", 0.6672, 0.6669, 0.0534], ["Ga", 0.8335, 0.9994, 0.0532], ["Ga", 0.6673, 0.1664, 0.0539], ["Ga", 0.833, 0.5, 0.0538], ["Ga", 0.0007, 0.8328, 0.0521], ["Ga", 0.9998, 0.3324, 0.053], ["N", 0.0, 0.5, 0.0665], ["N", 0.1667, 0.8333, 0.0665], ["N", 0.0, 0.0, 0.0665], ["N", 0.1667, 0.3333, 0.0665], ["N", 0.3333, 0.6667, 0.0665], ["N", 0.3333, 0.1667, 0.0665], ["N", 0.5, 0.5, 0.0665], ["N", 0.6667, 0.8333, 0.0665], ["N", 0.5, 0.0, 0.0665], ["N", 0.6667, 0.3333, 0.0665], ["N", 0.8333, 0.6667, 0.0665], ["N", 0.8333, 0.1667, 0.0665], ["Ga", 0.0, 0.5, 0.1067], ["Ga", 0.1667, 0.8333, 0.1067], ["Ga", 0.0, 0.0, 0.1067], ["Ga", 0.1667, 0.3333, 0.1067], ["Ga", 0.3333, 0.6667, 0.1067], ["Ga", 0.3333, 0.1667, 0.1067], ["Ga", 0.5, 0.5, 0.1067], ["Ga", 0.6667, 0.8333, 0.1067], ["Ga", 0.5, 0.0, 0.1067], ["Ga", 0.6667, 0.3333, 0.1067], ["Ga", 0.8333, 0.6667, 0.1067], ["Ga", 0.8333, 0.1667, 0.1067], ["N", 0.1667, 0.6667, 0.1199], ["N", 0.3333, 1.0, 0.1199], ["N", 0.1667, 0.1667, 0.1199], ["N", 0.3333, 0.5, 0.1199], ["N", 0.5, 0.8333, 0.1199], ["N", 0.5, 0.3333, 0.1199], ["N", 0.6667, 0.6667, 0.1199], ["N", 0.8333, 1.0, 0.1199], ["N", 0.6667, 0.1667, 0.1199], ["N", 0.8333, 0.5, 0.1199], ["N", 0.0, 0.8333, 0.1199], ["N", 1.0, 0.3333, 0.1199], ["Ga", 0.1667, 0.6667, 0.1601], ["Ga", 0.3333, 1.0, 0.1601], ["Ga", 0.1667, 0.1667, 0.1601], ["Ga", 0.3333, 0.5, 0.1601], ["Ga", 0.5, 0.8333, 0.1601], ["Ga", 0.5, 0.3333, 0.1601], ["Ga", 0.6667, 0.6667, 0.1601], ["Ga", 0.8333, 1.0, 0.1601], ["Ga", 0.6667, 0.1667, 0.1601], ["Ga", 0.8333, 0.5, 0.1601], ["Ga", 0.0, 0.8333, 0.1601], ["Ga", 1.0, 0.3333, 0.1601], ["N", 0.0, 0.5, 0.1732], ["N", 0.1667, 0.8333, 0.1732], ["N", 0.0, 0.0, 0.1732], ["N", 0.1667, 0.3333, 0.1732], ["N", 0.3333, 0.6667, 0.1732], ["N", 0.3333, 0.1667, 0.1732], ["N", 0.5, 0.5, 0.1732], ["N", 0.6667, 0.8333, 0.1732], ["N", 0.5, 0.0, 0.1732], ["N", 0.6667, 0.3333, 0.1732], ["N", 0.8333, 0.6667, 0.1732], ["N", 0.8333, 0.1667, 0.1732], ["Ga", 0.0, 0.5, 0.2134], ["Ga", 0.1667, 0.8333, 0.2134], ["Ga", 0.0, 0.0, 0.2134], ["Ga", 0.1667, 0.3333, 0.2134], ["Ga", 0.3333, 0.6667, 0.2134], ["Ga", 0.3333, 0.1667, 0.2134], ["Ga", 0.5, 0.5, 0.2134], ["Ga", 0.6667, 0.8333, 0.2134], ["Ga", 0.5, 0.0, 0.2134], ["Ga", 0.6667, 0.3333, 0.2134], ["Ga", 0.8333, 0.6667, 0.2134], ["Ga", 0.8333, 0.1667, 0.2134], ["N", 0.1667, 0.6667, 0.2266], ["N", 0.3333, 1.0, 0.2266], ["N", 0.1667, 0.1667, 0.2266], ["N", 0.3333, 0.5, 0.2266], ["N", 0.5, 0.8333, 0.2266], ["N", 0.5, 0.3333, 0.2266], ["N", 0.6667, 0.6667, 0.2266], ["N", 0.8333, 1.0, 0.2266], ["N", 0.6667, 0.1667, 0.2266], ["N", 0.8333, 0.5, 0.2266], ["N", 0.0, 0.8333, 0.2266], ["N", 1.0, 0.3333, 0.2266], ["H", 0.3333, 1.0, 0.2476], ["H", 0.1667, 0.1667, 0.2476], ["H", 0.3333, 0.5, 0.2476], ["H", 0.5, 0.8333, 0.2476], ["H", 0.6667, 0.6667, 0.2476], ["H", 0.6667, 0.1667, 0.2476], ["H", 0.8333, 0.5, 0.2476], ["H", 0.0, 0.8333, 0.2476], ["H", 1.0, 0.3333, 0.2476], ["Ti", 0.1755, 0.1589, 0.9366], ["Ga", 0.3332, 0.8138, 0.7221], ["O", 0.2846, 0.8655, 0.868], ["Ti", 0.4881, 0.3399, 0.6381], ["O", 0.2346, 0.3375, 0.7657], ["O", 0.1572, 0.3695, 0.6134], ["Ga", 0.3141, 0.3076, 0.7359], ["Ga", 0.0114, 0.6725, 0.6338], ["O", 0.3796, 0.8685, 0.7608], ["O", 0.2941, 0.6202, 0.9649], ["O", 0.3161, 0.0832, 0.8225], ["O", 0.7623, 0.1614, 0.7423], ["O", 0.4981, 0.3825, 0.7477], ["Ti", 0.456, 0.8147, 0.7888], ["Ga", 0.1626, 0.3722, 0.8477], ["O", 0.7279, 0.5517, 0.9149], ["Ga", 0.6412, 0.128, 0.6303], ["Ti", 0.1508, 0.6282, 0.941], ["O", 0.4982, 0.0825, 0.9166], ["O", 0.0071, 0.0333, 0.9622], ["O", 0.8066, 0.6165, 0.7005], ["Ga", 0.3599, 0.4631, 0.888], ["Ga", 0.5336, 0.1726, 0.6927], ["O", 0.2292, 0.5349, 0.6676], ["O", 0.2863, 0.326, 0.9167], ["O", 0.7349, 0.3142, 0.9144], ["O", 0.9991, 0.0929, 0.7522], ["O", 0.5011, 0.5386, 0.9628], ["O", 0.204, 0.3213, 0.9637], ["O", 0.1946, 0.3984, 0.8114], ["O", 0.2581, 0.051, 0.7659], ["O", 0.801, 0.1169, 0.9627], ["O", 0.4642, 0.4585, 0.6119], ["O", 0.9888, 0.974, 0.6139], ["Ga", 0.1913, 0.8924, 0.8972], ["O", 0.2378, 0.1396, 0.7179], ["Ga", 0.9892, 0.3465, 0.6262], ["O", 0.7967, 0.8163, 0.6633], ["O", 0.5076, 0.6632, 0.6608], ["O", 0.7768, 0.4653, 0.7566], ["Ga", 0.2845, 0.9085, 0.8328], ["O", 0.041, 0.832, 0.6596], ["Ga", 0.6712, 0.6369, 0.6756], ["O", 0.001, 0.5125, 0.6141], ["Ti", 0.6613, 0.6524, 0.9358], ["O", 0.1553, 0.7468, 0.7145], ["O", 0.3494, 0.8034, 0.8169], ["Ti", 0.8409, 0.9926, 0.9398], ["Ga", 0.7284, 0.1432, 0.7807], ["O", 0.9895, 0.5253, 0.9648], ["O", 0.6538, 0.3224, 0.7142], ["O", 0.2414, 0.0424, 0.9185], ["O", 0.1552, 0.8309, 0.6149], ["O", 0.7042, 0.3179, 0.9641], ["Ga", 0.5969, 0.3684, 0.7775], ["O", 0.812, 0.6678, 0.8616], ["O", 0.9707, 0.5615, 0.9185], ["Ga", 0.4131, 0.2664, 0.8378], ["Ga", 0.8574, 0.837, 0.8803], ["Ga", 0.0949, 0.995, 0.7399], ["O", 0.9047, 0.243, 0.7925], ["O", 0.8692, 0.9812, 0.8629], ["Ga", 0.359, 0.4546, 0.7921], ["O", 0.773, 0.0735, 0.9135], ["O", 0.7005, 0.6471, 0.7561], ["Ga", 0.9147, 0.1274, 0.8855], ["Ga", 0.3789, 0.5708, 0.6908], ["O", 0.0141, 0.2924, 0.8691], ["Ga", 0.151, 0.9912, 0.6335], ["Ga", 0.2644, 0.2288, 0.6815], ["Ga", 0.8301, 0.8167, 0.6265], ["O", 0.31, 0.1404, 0.9636], ["O", 0.997, 0.5854, 0.6675], ["O", 0.3398, 0.3629, 0.6537], ["Ga", 0.3256, 0.4988, 0.634], ["O", 0.4434, 0.0217, 0.7182], ["Ga", 0.9372, 0.6688, 0.8349], ["O", 0.513, 0.0243, 0.9639], ["Ga", 0.1995, 0.661, 0.8762], ["Ga", 0.3562, 0.0141, 0.9462], ["Ga", 0.5749, 0.2318, 0.8941], ["Ga", 0.4227, 0.0567, 0.7551], ["Ga", 0.8392, 0.0491, 0.7335], ["O", 0.875, 0.0529, 0.6968], ["O", 0.6831, 0.8765, 0.7411], ["O", 0.3068, 0.1402, 0.6167], ["O", 0.0801, 0.1008, 0.8057], ["Ti", 0.1362, 0.9855, 0.7978], ["O", 0.9906, 0.8769, 0.7125], ["O", 0.6037, 0.2708, 0.6157], ["O", 0.224, 0.7503, 0.9107], ["O", 0.374, 0.6682, 0.6153], ["O", 0.833, 0.5825, 0.8055], ["Ti", 0.5751, 0.6983, 0.7422], ["O", 0.4772, 0.3817, 0.8049], ["O", 0.5435, 0.2748, 0.8614], ["Ga", 0.8159, 0.346, 0.7307], ["O", 0.5749, 0.1872, 0.7771], ["O", 0.0928, 0.8379, 0.8235], ["Ti", 0.3224, 0.4852, 0.9436], ["O", 0.4178, 0.2009, 0.6708], ["O", 0.6256, 0.4766, 0.6565], ["O", 0.6861, 0.9843, 0.648], ["O", 0.7087, 0.8261, 0.9616], ["O", 0.666, 0.178, 0.6689], ["O", 0.0066, 0.8487, 0.7709], ["O", 0.7811, 0.6103, 0.9627], ["O", 0.9857, 0.4163, 0.7169], ["Ga", 0.5426, 0.8133, 0.6335], ["O", 0.5673, 0.5937, 0.7096], ["Ti", 0.8122, 0.4759, 0.9416], ["Ga", 0.0564, 0.2282, 0.7837], ["O", 0.0193, 0.6048, 0.8618], ["O", 0.8522, 0.6686, 0.6147], ["Ga", 0.6687, 0.4982, 0.7251], ["O", 0.4581, 0.6429, 0.7783], ["O", 0.5082, 0.9634, 0.6137], ["O", 0.1116, 0.0907, 0.6629], ["O", 0.0051, 0.8168, 0.8948], ["O", 0.7729, 0.8173, 0.9152], ["O", 0.014, 0.0959, 0.9153], ["Ga", 0.8603, 0.6661, 0.7726], ["Ga", 0.9616, 0.9491, 0.681], ["Ga", 0.8015, 0.121, 0.6717], ["O", 0.3236, 0.3476, 0.8572], ["O", 0.1946, 0.5092, 0.9224], ["O", 0.2733, 0.5497, 0.8673], ["O", 0.4826, 0.5842, 0.914], ["O", 0.6193, 0.9654, 0.7937], ["O", 0.2139, 0.8278, 0.9605], ["Ga", 0.0518, 0.4659, 0.6823], ["O", 0.9584, 0.2936, 0.6622], ["O", 0.8234, 0.2032, 0.6119], ["Ga", 0.9004, 0.6191, 0.8903], ["Ga", 0.6728, 0.147, 0.9395], ["Ga", 0.0053, 0.7211, 0.6937], ["O", 0.6713, 0.7981, 0.6106], ["O", 0.4111, 0.7002, 0.7196], ["O", 0.2947, 0.3872, 0.7048]]}, "structure_after_r2scan": {"lattice_angstrom": [[9.567, 5.524, 0.0], [-9.567, 5.524, 0.0], [0.0, 0.0, 48.671]], "sites_fractional": [["Ga", 0.9996, 0.5059, 0.5757], ["Ga", 0.1669, 0.8364, 0.5771], ["Ga", 0.9999, 0.0016, 0.5754], ["Ga", 0.1668, 0.339, 0.5762], ["Ga", 0.3367, 0.6687, 0.5773], ["Ga", 0.3305, 0.1659, 0.5791], ["Ga", 0.4978, 0.4983, 0.5751], ["Ga", 0.6656, 0.8311, 0.5735], ["Ga", 0.4956, 0.9946, 0.5761], ["Ga", 0.6571, 0.3264, 0.5783], ["Ga", 0.8337, 0.6652, 0.5763], ["Ga", 0.829, 0.1694, 0.575], ["N", 0.1697, 0.6703, 0.564], ["N", 0.3323, 0.0014, 0.5639], ["N", 0.1661, 0.1705, 0.5642], ["N", 0.3325, 0.5024, 0.5627], ["N", 0.4993, 0.8318, 0.5623], ["N", 0.4955, 0.3294, 0.5634], ["N", 0.6675, 0.6637, 0.5626], ["N", 0.8331, 0.0033, 0.5632], ["N", 0.6604, 0.1642, 0.563], ["N", 0.8266, 0.4951, 0.5642], ["N", 0.999, 0.8334, 0.5627], ["N", 0.9982, 0.3365, 0.5631], ["Ga", 0.1679, 0.6678, 0.5236], ["Ga", 0.3331, 0.0006, 0.5237], ["Ga", 0.1675, 0.1677, 0.5237], ["Ga", 0.3332, 0.5007, 0.523], ["Ga", 0.4992, 0.8331, 0.5227], ["Ga", 0.4992, 0.332, 0.5236], ["Ga", 0.667, 0.6655, 0.5228], ["Ga", 0.8339, 0.0009, 0.5229], ["Ga", 0.6653, 0.1666, 0.5232], ["Ga", 0.8315, 0.4987, 0.5236], ["Ga", 0.0001, 0.8331, 0.5231], ["Ga", 0.0002, 0.334, 0.5231], ["N", 0.0, 0.5, 0.51], ["N", 0.1667, 0.8333, 0.51], ["N", 0.0, 0.0, 0.51], ["N", 0.1667, 0.3333, 0.51], ["N", 0.3333, 0.6667, 0.51], ["N", 0.3333, 0.1667, 0.51], ["N", 0.5, 0.5, 0.51], ["N", 0.6667, 0.8333, 0.51], ["N", 0.5, 0.0, 0.51], ["N", 0.6667, 0.3333, 0.51], ["N", 0.8333, 0.6667, 0.51], ["N", 0.8333, 0.1667, 0.51], ["Ga", 0.0, 0.5, 0.4698], ["Ga", 0.1667, 0.8333, 0.4698], ["Ga", 0.0, 0.0, 0.4698], ["Ga", 0.1667, 0.3333, 0.4698], ["Ga", 0.3333, 0.6667, 0.4698], ["Ga", 0.3333, 0.1667, 0.4698], ["Ga", 0.5, 0.5, 0.4698], ["Ga", 0.6667, 0.8333, 0.4698], ["Ga", 0.5, 0.0, 0.4698], ["Ga", 0.6667, 0.3333, 0.4698], ["Ga", 0.8333, 0.6667, 0.4698], ["Ga", 0.8333, 0.1667, 0.4698], ["N", 0.1667, 0.6667, 0.4566], ["N", 0.3333, 1.0, 0.4566], ["N", 0.1667, 0.1667, 0.4566], ["N", 0.3333, 0.5, 0.4566], ["N", 0.5, 0.8333, 0.4566], ["N", 0.5, 0.3333, 0.4566], ["N", 0.6667, 0.6667, 0.4566], ["N", 0.8333, 1.0, 0.4566], ["N", 0.6667, 0.1667, 0.4566], ["N", 0.8333, 0.5, 0.4566], ["N", 0.0, 0.8333, 0.4566], ["N", 1.0, 0.3333, 0.4566], ["Ga", 0.1667, 0.6667, 0.4164], ["Ga", 0.3333, 1.0, 0.4164], ["Ga", 0.1667, 0.1667, 0.4164], ["Ga", 0.3333, 0.5, 0.4164], ["Ga", 0.5, 0.8333, 0.4164], ["Ga", 0.5, 0.3333, 0.4164], ["Ga", 0.6667, 0.6667, 0.4164], ["Ga", 0.8333, 1.0, 0.4164], ["Ga", 0.6667, 0.1667, 0.4164], ["Ga", 0.8333, 0.5, 0.4164], ["Ga", 0.0, 0.8333, 0.4164], ["Ga", 1.0, 0.3333, 0.4164], ["N", 0.0, 0.5, 0.4032], ["N", 0.1667, 0.8333, 0.4032], ["N", 0.0, 0.0, 0.4032], ["N", 0.1667, 0.3333, 0.4032], ["N", 0.3333, 0.6667, 0.4032], ["N", 0.3333, 0.1667, 0.4032], ["N", 0.5, 0.5, 0.4032], ["N", 0.6667, 0.8333, 0.4032], ["N", 0.5, 0.0, 0.4032], ["N", 0.6667, 0.3333, 0.4032], ["N", 0.8333, 0.6667, 0.4032], ["N", 0.8333, 0.1667, 0.4032], ["Ga", 0.0, 0.5, 0.363], ["Ga", 0.1667, 0.8333, 0.363], ["Ga", 0.0, 0.0, 0.363], ["Ga", 0.1667, 0.3333, 0.363], ["Ga", 0.3333, 0.6667, 0.363], ["Ga", 0.3333, 0.1667, 0.363], ["Ga", 0.5, 0.5, 0.363], ["Ga", 0.6667, 0.8333, 0.363], ["Ga", 0.5, 0.0, 0.363], ["Ga", 0.6667, 0.3333, 0.363], ["Ga", 0.8333, 0.6667, 0.363], ["Ga", 0.8333, 0.1667, 0.363], ["N", 0.1667, 0.6667, 0.3499], ["N", 0.3333, 1.0, 0.3499], ["N", 0.1667, 0.1667, 0.3499], ["N", 0.3333, 0.5, 0.3499], ["N", 0.5, 0.8333, 0.3499], ["N", 0.5, 0.3333, 0.3499], ["N", 0.6667, 0.6667, 0.3499], ["N", 0.8333, 1.0, 0.3499], ["N", 0.6667, 0.1667, 0.3499], ["N", 0.8333, 0.5, 0.3499], ["N", 0.0, 0.8333, 0.3499], ["N", 1.0, 0.3333, 0.3499], ["H", 0.3333, 1.0, 0.3289], ["H", 0.1667, 0.1667, 0.3289], ["H", 0.3333, 0.5, 0.3289], ["H", 0.5, 0.8333, 0.3289], ["H", 0.6667, 0.6667, 0.3289], ["H", 0.6667, 0.1667, 0.3289], ["H", 0.8333, 0.5, 0.3289], ["H", 0.0, 0.8333, 0.3289], ["H", 1.0, 0.3333, 0.3289], ["Ga", 0.0003, 0.5015, 0.0015], ["Ga", 0.174, 0.8336, 0.9978], ["Ga", 0.0026, 0.0021, 0.9995], ["Ga", 0.1698, 0.3311, 0.0011], ["Ga", 0.3329, 0.6649, 0.0019], ["Ga", 0.3333, 0.1668, 0.0011], ["Ga", 0.5036, 0.5042, 0.0003], ["Ga", 0.672, 0.8326, 0.9991], ["Ga", 0.5043, 0.0022, 0.0005], ["Ga", 0.671, 0.331, 0.0006], ["Ga", 0.8307, 0.6624, 0.9996], ["Ga", 0.8315, 0.1619, 0.0], ["N", 0.1677, 0.6679, 0.0139], ["N", 0.3355, 0.9997, 0.0133], ["N", 0.167, 0.1651, 0.0143], ["N", 0.3351, 0.4986, 0.0142], ["N", 0.5038, 0.8329, 0.012], ["N", 0.5036, 0.3353, 0.0121], ["N", 0.6694, 0.6678, 0.0138], ["N", 0.8356, 0.9984, 0.0135], ["N", 0.6697, 0.166, 0.0143], ["N", 0.8336, 0.4998, 0.0142], ["N", 0.0028, 0.832, 0.0105], ["N", 0.0007, 0.3319, 0.012], ["Ga", 0.1667, 0.6676, 0.0536], ["Ga", 0.3332, 0.9994, 0.0532], ["Ga", 0.1664, 0.1661, 0.0538], ["Ga", 0.3337, 0.4997, 0.0538], ["Ga", 0.5013, 0.8337, 0.0529], ["Ga", 0.5007, 0.3339, 0.0529], ["Ga", 0.6672, 0.6672, 0.0534], ["Ga", 0.8336, 0.9996, 0.0532], ["Ga", 0.6671, 0.1666, 0.0537], ["Ga", 0.833, 0.5002, 0.0537], ["Ga", 0.0007, 0.8331, 0.0521], ["Ga", 0.9998, 0.3328, 0.053], ["N", 0.0, 0.5, 0.0665], ["N", 0.1667, 0.8333, 0.0665], ["N", 0.0, 0.0, 0.0665], ["N", 0.1667, 0.3333, 0.0665], ["N", 0.3333, 0.6667, 0.0665], ["N", 0.3333, 0.1667, 0.0665], ["N", 0.5, 0.5, 0.0665], ["N", 0.6667, 0.8333, 0.0665], ["N", 0.5, 0.0, 0.0665], ["N", 0.6667, 0.3333, 0.0665], ["N", 0.8333, 0.6667, 0.0665], ["N", 0.8333, 0.1667, 0.0665], ["Ga", 0.0, 0.5, 0.1067], ["Ga", 0.1667, 0.8333, 0.1067], ["Ga", 0.0, 0.0, 0.1067], ["Ga", 0.1667, 0.3333, 0.1067], ["Ga", 0.3333, 0.6667, 0.1067], ["Ga", 0.3333, 0.1667, 0.1067], ["Ga", 0.5, 0.5, 0.1067], ["Ga", 0.6667, 0.8333, 0.1067], ["Ga", 0.5, 0.0, 0.1067], ["Ga", 0.6667, 0.3333, 0.1067], ["Ga", 0.8333, 0.6667, 0.1067], ["Ga", 0.8333, 0.1667, 0.1067], ["N", 0.1667, 0.6667, 0.1199], ["N", 0.3333, 1.0, 0.1199], ["N", 0.1667, 0.1667, 0.1199], ["N", 0.3333, 0.5, 0.1199], ["N", 0.5, 0.8333, 0.1199], ["N", 0.5, 0.3333, 0.1199], ["N", 0.6667, 0.6667, 0.1199], ["N", 0.8333, 1.0, 0.1199], ["N", 0.6667, 0.1667, 0.1199], ["N", 0.8333, 0.5, 0.1199], ["N", 0.0, 0.8333, 0.1199], ["N", 1.0, 0.3333, 0.1199], ["Ga", 0.1667, 0.6667, 0.1601], ["Ga", 0.3333, 1.0, 0.1601], ["Ga", 0.1667, 0.1667, 0.1601], ["Ga", 0.3333, 0.5, 0.1601], ["Ga", 0.5, 0.8333, 0.1601], ["Ga", 0.5, 0.3333, 0.1601], ["Ga", 0.6667, 0.6667, 0.1601], ["Ga", 0.8333, 1.0, 0.1601], ["Ga", 0.6667, 0.1667, 0.1601], ["Ga", 0.8333, 0.5, 0.1601], ["Ga", 0.0, 0.8333, 0.1601], ["Ga", 1.0, 0.3333, 0.1601], ["N", 0.0, 0.5, 0.1732], ["N", 0.1667, 0.8333, 0.1732], ["N", 0.0, 0.0, 0.1732], ["N", 0.1667, 0.3333, 0.1732], ["N", 0.3333, 0.6667, 0.1732], ["N", 0.3333, 0.1667, 0.1732], ["N", 0.5, 0.5, 0.1732], ["N", 0.6667, 0.8333, 0.1732], ["N", 0.5, 0.0, 0.1732], ["N", 0.6667, 0.3333, 0.1732], ["N", 0.8333, 0.6667, 0.1732], ["N", 0.8333, 0.1667, 0.1732], ["Ga", 0.0, 0.5, 0.2134], ["Ga", 0.1667, 0.8333, 0.2134], ["Ga", 0.0, 0.0, 0.2134], ["Ga", 0.1667, 0.3333, 0.2134], ["Ga", 0.3333, 0.6667, 0.2134], ["Ga", 0.3333, 0.1667, 0.2134], ["Ga", 0.5, 0.5, 0.2134], ["Ga", 0.6667, 0.8333, 0.2134], ["Ga", 0.5, 0.0, 0.2134], ["Ga", 0.6667, 0.3333, 0.2134], ["Ga", 0.8333, 0.6667, 0.2134], ["Ga", 0.8333, 0.1667, 0.2134], ["N", 0.1667, 0.6667, 0.2266], ["N", 0.3333, 1.0, 0.2266], ["N", 0.1667, 0.1667, 0.2266], ["N", 0.3333, 0.5, 0.2266], ["N", 0.5, 0.8333, 0.2266], ["N", 0.5, 0.3333, 0.2266], ["N", 0.6667, 0.6667, 0.2266], ["N", 0.8333, 1.0, 0.2266], ["N", 0.6667, 0.1667, 0.2266], ["N", 0.8333, 0.5, 0.2266], ["N", 0.0, 0.8333, 0.2266], ["N", 1.0, 0.3333, 0.2266], ["H", 0.3333, 1.0, 0.2476], ["H", 0.1667, 0.1667, 0.2476], ["H", 0.3333, 0.5, 0.2476], ["H", 0.5, 0.8333, 0.2476], ["H", 0.6667, 0.6667, 0.2476], ["H", 0.6667, 0.1667, 0.2476], ["H", 0.8333, 0.5, 0.2476], ["H", 0.0, 0.8333, 0.2476], ["H", 1.0, 0.3333, 0.2476], ["Ti", 0.1762, 0.1694, 0.9369], ["Ga", 0.3409, 0.8446, 0.7229], ["O", 0.2828, 0.8818, 0.8677], ["Ti", 0.4922, 0.3585, 0.6382], ["O", 0.2423, 0.3691, 0.7657], ["O", 0.1558, 0.3821, 0.6132], ["Ga", 0.3228, 0.3389, 0.7362], ["Ga", 0.0147, 0.6878, 0.6336], ["O", 0.3868, 0.8992, 0.7613], ["O", 0.2966, 0.6273, 0.9649], ["O", 0.3214, 0.1094, 0.8231], ["O", 0.7656, 0.191, 0.7425], ["O", 0.5065, 0.4184, 0.7488], ["Ti", 0.4652, 0.8461, 0.7891], ["Ga", 0.1646, 0.3895, 0.8477], ["O", 0.731, 0.5605, 0.9145], ["Ga", 0.6409, 0.1413, 0.6305], ["Ti", 0.1552, 0.6387, 0.9405], ["O", 0.5033, 0.1044, 0.9166], ["O", 0.0064, 0.0359, 0.9619], ["O", 0.8138, 0.6418, 0.7001], ["Ga", 0.354, 0.4785, 0.8891], ["Ga", 0.5386, 0.2001, 0.6931], ["O", 0.2317, 0.5534, 0.6675], ["O", 0.2887, 0.3365, 0.9168], ["O", 0.7467, 0.3283, 0.9138], ["O", 0.0031, 0.1221, 0.7523], ["O", 0.5029, 0.5419, 0.9629], ["O", 0.2028, 0.3274, 0.9635], ["O", 0.2003, 0.4265, 0.8117], ["O", 0.2663, 0.0831, 0.7667], ["O", 0.8023, 0.1237, 0.9626], ["O", 0.4675, 0.471, 0.6118], ["O", 0.9928, 0.9878, 0.6137], ["Ga", 0.19, 0.9031, 0.8977], ["O", 0.2426, 0.1693, 0.7186], ["Ga", 0.9877, 0.3585, 0.6262], ["O", 0.8019, 0.8377, 0.6632], ["O", 0.5131, 0.6859, 0.6612], ["O", 0.7834, 0.4961, 0.7566], ["Ga", 0.2886, 0.9338, 0.8331], ["O", 0.0466, 0.8545, 0.6595], ["Ga", 0.6748, 0.6589, 0.6755], ["O", 0.0003, 0.5242, 0.6141], ["Ti", 0.6631, 0.661, 0.9359], ["O", 0.1634, 0.7755, 0.7146], ["O", 0.355, 0.8314, 0.8166], ["Ti", 0.8414, 1.0, 0.94], ["Ga", 0.7349, 0.1754, 0.7811], ["O", 0.9932, 0.5295, 0.9642], ["O", 0.6564, 0.3512, 0.7145], ["O", 0.2412, 0.0534, 0.9187], ["O", 0.157, 0.8432, 0.6148], ["O", 0.707, 0.3262, 0.9635], ["Ga", 0.6042, 0.4007, 0.7783], ["O", 0.8149, 0.6841, 0.8614], ["O", 0.9766, 0.5764, 0.918], ["Ga", 0.4193, 0.2922, 0.8384], ["Ga", 0.8595, 0.8511, 0.8806], ["Ga", 0.0991, 0.0243, 0.7401], ["O", 0.9127, 0.2748, 0.792], ["O", 0.8748, 0.9965, 0.863], ["Ga", 0.3653, 0.4848, 0.7925], ["O", 0.7725, 0.0822, 0.9135], ["O", 0.713, 0.6843, 0.7555], ["Ga", 0.9168, 0.1417, 0.8859], ["Ga", 0.3845, 0.5994, 0.6908], ["O", 0.0144, 0.3058, 0.8686], ["Ga", 0.1541, 0.0087, 0.6339], ["Ga", 0.2675, 0.2521, 0.6817], ["Ga", 0.8344, 0.8316, 0.6265], ["O", 0.3117, 0.1487, 0.9637], ["O", 0.004, 0.6092, 0.6678], ["O", 0.3412, 0.3801, 0.6532], ["Ga", 0.3209, 0.5116, 0.634], ["O", 0.4486, 0.052, 0.7188], ["Ga", 0.9433, 0.6929, 0.8348], ["O", 0.514, 0.0311, 0.9632], ["Ga", 0.2017, 0.6791, 0.8754], ["Ga", 0.3589, 0.0252, 0.9459], ["Ga", 0.585, 0.2548, 0.8942], ["Ga", 0.4298, 0.0877, 0.7559], ["Ga", 0.8422, 0.0781, 0.7341], ["O", 0.8737, 0.0728, 0.6973], ["O", 0.6831, 0.9082, 0.7427], ["O", 0.3096, 0.1527, 0.6168], ["O", 0.0875, 0.1315, 0.8058], ["Ti", 0.1444, 0.0162, 0.7982], ["O", 0.9977, 0.9041, 0.7127], ["O", 0.6061, 0.2844, 0.6159], ["O", 0.2281, 0.763, 0.9102], ["O", 0.3765, 0.6796, 0.6151], ["O", 0.8366, 0.6126, 0.8052], ["Ti", 0.5812, 0.7287, 0.7424], ["O", 0.4831, 0.4107, 0.8058], ["O", 0.549, 0.2958, 0.8617], ["Ga", 0.8195, 0.3754, 0.7308], ["O", 0.5825, 0.2202, 0.7775], ["O", 0.0977, 0.8636, 0.8233], ["Ti", 0.3267, 0.494, 0.9442], ["O", 0.4194, 0.2222, 0.671], ["O", 0.6284, 0.497, 0.6567], ["O", 0.6839, 0.0012, 0.649], ["O", 0.707, 0.8312, 0.9615], ["O", 0.6666, 0.1983, 0.6692], ["O", 0.0164, 0.8807, 0.7708], ["O", 0.7858, 0.6193, 0.9623], ["O", 0.9884, 0.441, 0.7168], ["Ga", 0.5449, 0.8294, 0.6334], ["O", 0.5766, 0.6253, 0.7099], ["Ti", 0.8194, 0.4866, 0.9416], ["Ga", 0.0644, 0.2591, 0.7837], ["O", 0.0218, 0.6231, 0.861], ["O", 0.8549, 0.6822, 0.615], ["Ga", 0.6772, 0.5304, 0.7255], ["O", 0.4653, 0.6733, 0.7785], ["O", 0.51, 0.9749, 0.6137], ["O", 0.1144, 0.1132, 0.6632], ["O", 0.0042, 0.8278, 0.8956], ["O", 0.7732, 0.8268, 0.9152], ["O", 0.0147, 0.1109, 0.9156], ["Ga", 0.8685, 0.7001, 0.7727], ["Ga", 0.964, 0.9727, 0.6812], ["Ga", 0.8002, 0.1402, 0.6721], ["O", 0.3234, 0.365, 0.8578], ["O", 0.2041, 0.5232, 0.9217], ["O", 0.275, 0.5674, 0.8671], ["O", 0.4858, 0.595, 0.9145], ["O", 0.6261, 0.9994, 0.7948], ["O", 0.2155, 0.8347, 0.9601], ["Ga", 0.0538, 0.4858, 0.6821], ["O", 0.9576, 0.3128, 0.6625], ["O", 0.8232, 0.2136, 0.612], ["Ga", 0.9001, 0.631, 0.8902], ["Ga", 0.6757, 0.1571, 0.9391], ["Ga", 0.0135, 0.7484, 0.6936], ["O", 0.6754, 0.8147, 0.611], ["O", 0.4183, 0.7303, 0.7194], ["O", 0.3071, 0.4169, 0.7046]]}, "definitions": "The barrier for holes is the channel's valence edge less the insulator's, and that for electrons is the insulator's conduction edge less the channel's. By our own rule, the glass's valence edge passes over one filled level for every 20 anions, which in oxides usually puts it 0.2 to 0.7 eV under the highest, and with nitrogen can put it further. Its conduction edge passes over up to as many empty levels that are spread over fewer than ten atoms.", "run_times": ["r²SCAN and HSE06 on the channel's crystal (4 atoms): 11 s on 16 vCPUs (Intel Xeon).", "melt, quench and vibrations of the glass with PET-MAD, 6 runs (117 atoms): 940 to 2,335 s each on 4 vCPUs (AMD EPYC, Intel Xeon).", "r²SCAN relaxation of the glass in the DFT code, 6 runs (117 atoms): 275 to 607 s each on 16 vCPUs (Intel Xeon).", "levels of the glass in the DFT code, once with HSE06 and twice with dielectric-dependent PBE0, 6 runs (117 atoms): 354 to 518 s each on 16 vCPUs (AMD EPYC, Intel Xeon).", "melt and quench of the insulator on the channel with PET-MAD, 10 runs (307 atoms): 1,610 to 1,977 s each on 16 vCPUs (AMD EPYC).", "r²SCAN relaxation of the stack in the DFT code, 10 runs (397 atoms): 468 to 921 s each on 16 vCPUs (AMD EPYC, Intel Xeon)."]}